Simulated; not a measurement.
{"material": "amorphous SiO₂/largely crystalline HfO₂ with an oxide layer of W, at 10.9×10¹⁴ cations/cm²", "family": "thinner and thicker dipole layers between amorphous silica and largely crystalline hafnia", "design": {"dopant": "W", "codopant": null, "share": 50, "cations": 12}, "added_cations_1e14_per_cm2": {"W": 10.88}, "method": "Learned potentials made this structure. NEP89 quenched the two films, and PET-MAD relaxed them, and then, with every mass set to 25 u, melted the middle of the stack at 5000 K, held it at 3200 K for 4.5 ps, cooled it to 1400 K in 9 ps and then to 100 K, and relaxed it. r²SCAN at 500 eV (PAW, Γ point, dipole correction) then relaxed it for up to 12 steps, towards 0.12 eV/Å. Atoms tagged 0 stayed where the potentials put them, and those tagged 2 moved as one body. The undoped stacks' and crystalline oxides' values were calculated beforehand in the DFT code, with the same PAW files. A threshold shift is the vacuum step of a blank, which is the same stack with a layer of HfO₂, less this stack's. Each film's order is measured by the strongest Bragg peak of its outermost 12 cations, which is 1 in a perfect crystal. With only that many atoms, even a glass has a sizeable peak by chance. They are mostly atoms that are held during the melt, so either film can be less ordered nearer the layer. A cell counts only if a chain of bonds to oxygen joins the silica to the hafnia. By our own rule, a bond is within 1.25 times the sum of two covalent radii, or 3.1 Å for Ag, Cd, Hg, Tl, Pb, Bi and Po. This test wasn't applied to the blank's cells, or to those of the check against measurements. The blank's layer has as many cations as this one. What HSE06 adds to the blank is taken from a blank with eight.", "check_against_measurements": "At this dose the method failed its check. With La, Al and Y, mean shifts from the blank were 0.37 V off, where predicting no shift gives 0.29, though the three came out in the measured order. From the stack with no layer, which wasn't the check's zero, they were 0.20 V off. The measured values were interpolated or scaled from other doses, and the other elements and quantities are unchecked at this one. No measured shift was compared for W.", "limits": "There is no silicon channel, gate metal or fixed charge, and the layer was put at the interface by hand. The potentials have no explicit long-range electrostatics. PET-MAD's energies favour large dipoles more than r²SCAN's do, so it probably exaggerates differences between layers. The slab's free faces can set its gap. The melt's height is fixed by an assumed volume for each oxide, which the added thickness mostly repeats.", "zero_of_the_shifts": "The blank only adds HfO₂ to HfO₂, which should shift nothing, yet its vacuum step lies 0.41 ± 0.05 V from that of the stack with no layer, for an unknown cause. So the zero of these shifts is unsure by about that much, and those from the blank were mostly more negative than the measured ones. This layer's mean shift is negative from the blank and positive from the stack with no layer, so the calculation doesn't show which way it moves a threshold.", "threshold_shift_of_all_cells_V": {"mean": -0.392, "standard_error": 0.086, "cells": 108, "mean_from_the_stack_with_no_layer": 0.01}, "r2SCAN": {"vacuum_step_hafnia_less_silica_eV": -1.588, "slab_gap_eV": 2.671, "highest_filled_state_shares": {"O": 0.97, "Si": 0.0, "Hf": 0.0, "W": 0.03}, "lowest_empty_state_shares": {"O": 0.34, "Si": 0.0, "Hf": 0.01, "W": 0.65}, "threshold_shift_V": -0.282, "largest_force_left_eV_per_angstrom": 0.114, "dopants": {"W": {"effective_coordination_number": 4.46, "oxygen_bond_angstrom": 1.828, "share_of_its_oxygens_on_Si": 0.05, "share_of_its_oxygens_on_Hf": 0.42}}, "strongest_Bragg_peak_of_the_outermost": {"Hf": 1.0, "Si": 0.64}, "fewest_bonds_to_cut_to_part_the_films": 2, "Si_O_Si_bridges": 47, "oxygens_on_one_Si": 2, "O_O_bonds": 0}, "structure_from_the_learned_potentials": {"cell_angstrom": [10.5, 10.5, 33.0], "elements": "O Si Si O Si Si O O O O O O O O Si Si O Si O O Si O Si O O O O O O O O O Si Si Si Si O Si O O O O O O O O O Si Si Si O O Si O Si Si Si O O Si O Si O O O O O O O O Si O O O O Hf O Hf Hf O O Hf O O Hf O O O O O O O O O Hf O O O O Hf Hf O Hf Hf Hf O O Hf O Hf O O Hf Hf Hf O Hf O Hf Hf O Hf O O O O O O O O O O O O Hf O O Hf O O Hf Hf O O O W O W W W O O O O O O O O O W O O O W O O O W W O W O W O O O O O W O O O O O O O O W O O O O", "tags": "001111010100100111101010100001111000001110011111100001000101111000001001212112212111211222221112121212211222212222211212111111122121111222211212111111111111111111111111111111111111111111111111", "positions_angstrom": [[3.792, 8.636, 7.78], [7.759, 6.128, 6.047], [9.975, 1.139, 9.571], [5.54, 9.348, 12.372], [0.318, 8.58, 9.134], [3.045, 8.826, 10.483], [2.529, 9.743, 5.851], [4.069, 5.277, 9.988], [0.84, 8.974, 7.654], [9.753, 7.334, 9.157], [9.82, 1.981, 8.182], [0.315, 0.647, 6.162], [1.669, 8.158, 9.947], [5.934, 2.507, 5.756], [5.158, 8.145, 8.521], [5.889, 0.352, 11.926], [8.059, 3.32, 11.912], [3.195, 1.162, 9.205], [4.7, 1.406, 12.278], [5.305, 6.587, 8.139], [0.703, 2.383, 11.983], [7.894, 6.068, 7.658], [4.806, 5.288, 11.45], [7.062, 10.428, 5.711], [6.501, 3.004, 9.816], [6.581, 5.103, 5.599], [7.075, 1.338, 7.909], [5.059, 8.904, 5.473], [7.426, 7.683, 5.638], [4.565, 8.277, 10.029], [3.056, 8.592, 12.073], [6.116, 0.411, 10.314], [7.425, 4.091, 10.626], [0.003, 4.905, 6.186], [1.467, 10.311, 6.936], [2.9, 5.617, 5.98], [6.392, 8.9, 7.778], [5.436, 4.038, 6.064], [4.148, 3.987, 12.188], [4.681, 6.62, 12.36], [8.632, 1.315, 10.438], [0.161, 3.307, 6.032], [8.515, 2.015, 5.86], [6.395, 5.193, 11.178], [7.449, 7.91, 13.677], [0.633, 1.906, 10.434], [3.231, 2.442, 10.228], [8.454, 1.746, 11.995], [6.102, 1.56, 9.164], [7.073, 1.446, 6.29], [10.377, 5.223, 7.785], [4.625, 1.343, 8.488], [3.629, 8.592, 6.144], [8.609, 4.863, 9.797], [6.535, 8.962, 6.14], [9.963, 1.967, 6.562], [4.356, 5.309, 8.404], [2.182, 2.13, 12.576], [9.2, 5.596, 5.465], [3.595, 2.496, 11.828], [3.049, 10.401, 10.19], [4.469, 8.19, 12.763], [10.21, 10.034, 9.568], [1.372, 5.433, 5.512], [4.016, 4.548, 5.393], [2.956, 5.472, 7.605], [5.168, 4.098, 7.679], [2.117, 0.875, 8.009], [9.923, 1.676, 12.733], [3.246, 7.139, 5.572], [9.157, 5.873, 8.638], [7.281, 0.849, 12.626], [4.302, 7.337, 27.607], [0.74, 3.836, 23.929], [0.804, 10.151, 27.562], [5.98, 10.478, 23.462], [4.355, 9.095, 23.955], [0.804, 3.531, 26.072], [4.304, 8.783, 26.085], [7.446, 8.718, 17.259], [6.056, 4.946, 25.591], [2.6, 4.865, 23.47], [7.805, 6.324, 23.724], [9.719, 6.85, 22.144], [4.303, 3.53, 26.074], [3.341, 4.886, 18.0], [1.972, 0.365, 21.508], [6.056, 10.196, 25.601], [0.803, 4.896, 27.547], [7.801, 10.15, 27.562], [7.806, 4.897, 27.547], [2.554, 4.945, 25.591], [7.865, 3.815, 23.95], [3.983, 9.337, 20.312], [2.519, 10.25, 23.499], [7.801, 2.093, 27.603], [4.044, 4.246, 20.596], [7.801, 7.337, 27.606], [6.154, 1.368, 21.955], [6.053, 6.192, 27.177], [7.752, 7.804, 22.304], [4.302, 2.091, 27.605], [0.804, 8.784, 26.088], [0.64, 2.507, 22.106], [7.839, 2.536, 22.263], [2.554, 2.416, 25.79], [9.554, 7.67, 25.796], [7.803, 8.784, 26.086], [9.552, 10.196, 25.606], [6.032, 5.249, 23.444], [6.053, 7.67, 25.794], [2.553, 10.197, 25.603], [9.553, 6.191, 27.177], [9.552, 0.949, 27.186], [2.553, 6.192, 27.177], [0.637, 8.924, 23.773], [9.523, 5.155, 23.535], [0.803, 2.093, 27.602], [9.494, 10.484, 23.483], [6.053, 0.945, 27.184], [2.584, 8.432, 22.37], [0.458, 1.721, 18.385], [4.171, 6.26, 23.238], [4.083, 1.026, 23.269], [0.768, 8.328, 20.597], [6.212, 6.571, 21.814], [7.782, 1.068, 23.803], [9.552, 2.418, 25.792], [4.307, 10.149, 27.559], [6.106, 9.073, 22.005], [4.304, 4.896, 27.548], [7.871, 2.663, 20.162], [1.929, 6.001, 21.758], [0.851, 1.015, 23.663], [4.534, 7.78, 21.816], [9.554, 4.945, 25.59], [6.052, 2.417, 25.791], [7.802, 3.532, 26.073], [2.554, 7.671, 25.795], [4.4, 3.803, 23.916], [4.549, 2.657, 21.999], [2.553, 0.947, 27.185], [7.837, 9.026, 23.948], [0.803, 7.337, 27.606], [9.67, 8.284, 18.268], [2.431, 4.138, 16.239], [0.947, 2.421, 20.108], [8.724, 9.751, 16.279], [4.576, 5.195, 19.234], [7.394, 2.829, 18.449], [9.576, 3.893, 22.001], [9.484, 1.339, 21.983], [4.13, 8.086, 17.282], [2.746, 6.016, 15.806], [4.251, 8.286, 14.362], [5.861, 3.861, 18.81], [9.599, 8.609, 12.152], [9.394, 3.059, 18.021], [8.809, 5.605, 18.726], [4.189, 7.16, 15.841], [8.031, 7.932, 20.012], [0.926, 6.35, 23.966], [9.082, 9.344, 21.72], [1.017, 7.383, 22.441], [1.712, 2.718, 17.165], [5.607, 6.202, 15.897], [0.457, 4.012, 12.176], [9.13, 7.677, 13.501], [10.461, 4.947, 13.718], [6.231, 6.406, 18.559], [9.211, 4.796, 16.961], [1.401, 4.086, 14.675], [7.808, 7.127, 18.261], [6.969, 1.25, 17.967], [9.36, 4.356, 15.056], [0.474, 4.982, 17.016], [4.182, 6.764, 20.058], [9.882, 0.409, 16.985], [9.749, 9.008, 19.945], [6.192, 3.884, 22.013], [2.039, 0.255, 18.545], [4.083, 1.67, 20.158], [2.557, 3.207, 22.299], [8.494, 6.488, 16.536], [7.528, 3.913, 16.856], [9.646, 8.709, 15.089], [7.724, 0.207, 15.317], [3.009, 0.271, 20.043], [9.032, 5.848, 12.872], [9.905, 0.188, 19.515], [0.559, 6.573, 14.05], [3.857, 3.431, 15.664]]}, "structure_after_r2SCAN": {"cell_angstrom": [10.5, 10.5, 33.0], "elements": "O Si Si O Si Si O O O O O O O O Si Si O Si O O Si O Si O O O O O O O O O Si Si Si Si O Si O O O O O O O O O Si Si Si O O Si O Si Si Si O O Si O Si O O O O O O O O Si O O O O Hf O Hf Hf O O Hf O O Hf O O O O O O O O O Hf O O O O Hf Hf O Hf Hf Hf O O Hf O Hf O O Hf Hf Hf O Hf O Hf Hf O Hf O O O O O O O O O O O O Hf O O Hf O O Hf Hf O O O W O W W W O O O O O O O O O W O O O W O O O W W O W O W O O O O O W O O O O O O O O W O O O O", "tags": "001111010100100111101010100001111000001110011111100001000101111000001001212112212111211222221112121212211222212222211212111111122121111222211212111111111111111111111111111111111111111111111111", "positions_angstrom": [[3.792, 8.636, 7.78], [7.759, 6.128, 6.047], [9.98, 1.146, 9.578], [5.538, 9.318, 12.43], [0.329, 8.579, 9.136], [3.052, 8.814, 10.49], [2.529, 9.743, 5.851], [4.072, 5.261, 9.988], [0.84, 8.974, 7.654], [9.754, 7.339, 9.158], [9.82, 1.981, 8.182], [0.315, 0.647, 6.162], [1.675, 8.143, 9.953], [5.934, 2.507, 5.756], [5.158, 8.145, 8.521], [5.882, 0.318, 11.938], [8.069, 3.295, 11.899], [3.197, 1.147, 9.204], [4.688, 1.369, 12.282], [5.305, 6.587, 8.139], [0.694, 2.374, 12.014], [7.894, 6.068, 7.658], [4.801, 5.258, 11.451], [7.062, 10.428, 5.711], [6.499, 2.988, 9.823], [6.581, 5.103, 5.599], [7.075, 1.338, 7.909], [5.059, 8.904, 5.473], [7.426, 7.683, 5.638], [4.571, 8.28, 10.031], [3.061, 8.587, 12.084], [6.106, 0.389, 10.321], [7.427, 4.077, 10.627], [0.003, 4.905, 6.186], [1.467, 10.311, 6.936], [2.9, 5.617, 5.98], [6.392, 8.9, 7.778], [5.436, 4.038, 6.064], [4.141, 3.957, 12.188], [4.663, 6.595, 12.353], [8.627, 1.278, 10.44], [0.161, 3.307, 6.032], [8.515, 2.015, 5.86], [6.393, 5.169, 11.191], [7.351, 7.773, 13.894], [0.604, 1.956, 10.451], [3.224, 2.42, 10.233], [8.449, 1.719, 11.994], [6.102, 1.544, 9.169], [7.073, 1.446, 6.29], [10.377, 5.223, 7.785], [4.625, 1.343, 8.488], [3.629, 8.592, 6.144], [8.604, 4.865, 9.801], [6.535, 8.962, 6.14], [9.963, 1.967, 6.562], [4.356, 5.309, 8.404], [2.178, 2.093, 12.581], [9.2, 5.596, 5.465], [3.589, 2.464, 11.832], [3.041, 10.387, 10.191], [4.454, 8.153, 12.796], [10.255, 10.043, 9.594], [1.372, 5.433, 5.512], [4.016, 4.548, 5.393], [2.956, 5.472, 7.605], [5.168, 4.098, 7.679], [2.117, 0.875, 8.009], [9.914, 1.646, 12.744], [3.246, 7.139, 5.572], [9.157, 5.873, 8.638], [7.275, 0.824, 12.63], [4.464, 6.864, 27.752], [0.9, 3.38, 24.067], [0.967, 9.678, 27.708], [6.146, 10.041, 23.616], [4.528, 8.627, 24.074], [0.966, 3.058, 26.218], [4.467, 8.31, 26.23], [7.525, 8.526, 17.472], [6.219, 4.473, 25.736], [2.754, 4.429, 23.615], [7.962, 5.875, 23.868], [9.862, 6.399, 22.276], [4.466, 3.057, 26.22], [3.478, 4.578, 18.167], [2.103, -0.015, 21.642], [6.218, 9.723, 25.746], [0.966, 4.424, 27.693], [7.964, 9.678, 27.707], [7.968, 4.425, 27.693], [2.717, 4.472, 25.737], [8.036, 3.362, 24.104], [4.105, 8.941, 20.476], [2.668, 9.822, 23.639], [7.964, 1.62, 27.748], [4.235, 3.834, 20.737], [7.964, 6.865, 27.751], [6.316, 0.944, 22.124], [6.215, 5.72, 27.323], [7.911, 7.368, 22.451], [4.464, 1.618, 27.751], [0.966, 8.312, 26.233], [0.805, 2.08, 22.248], [8.003, 2.099, 22.429], [2.717, 1.943, 25.935], [9.716, 7.197, 25.941], [7.966, 8.311, 26.232], [9.715, 9.724, 25.751], [6.183, 4.814, 23.6], [6.215, 7.197, 25.94], [2.716, 9.724, 25.748], [9.715, 5.718, 27.323], [9.714, 0.476, 27.332], [2.716, 5.72, 27.323], [0.778, 8.466, 23.92], [9.681, 4.716, 23.684], [0.966, 1.62, 27.747], [9.659, 10.043, 23.64], [6.216, 0.472, 27.33], [2.723, 8.005, 22.527], [0.638, 1.424, 18.501], [4.32, 5.817, 23.399], [4.24, 0.577, 23.422], [0.918, 7.902, 20.733], [6.348, 6.16, 21.983], [7.944, 0.62, 23.959], [9.715, 1.945, 25.937], [4.47, 9.676, 27.704], [6.278, 8.663, 22.152], [4.467, 4.424, 27.693], [8.004, 2.269, 20.313], [2.066, 5.559, 21.902], [1.021, 0.563, 23.827], [4.689, 7.396, 22.025], [9.717, 4.472, 25.735], [6.214, 1.944, 25.936], [7.965, 3.059, 26.218], [2.717, 7.198, 25.94], [4.559, 3.359, 24.059], [4.714, 2.232, 22.144], [2.716, 0.475, 27.33], [7.999, 8.573, 24.098], [0.966, 6.864, 27.752], [9.784, 7.905, 18.436], [2.522, 3.974, 16.398], [1.087, 2.08, 20.237], [8.688, 9.632, 16.436], [4.725, 4.845, 19.404], [7.584, 2.5, 18.601], [9.735, 3.467, 22.146], [9.652, 0.914, 22.151], [4.194, 8.12, 17.331], [2.847, 5.88, 16.065], [4.196, 8.166, 14.396], [6.057, 3.558, 18.928], [9.459, 8.483, 12.329], [9.544, 2.791, 18.214], [8.836, 5.312, 18.87], [4.219, 7.114, 15.944], [8.139, 7.603, 20.164], [1.082, 5.911, 24.109], [9.247, 8.922, 21.882], [1.158, 6.95, 22.572], [1.826, 2.504, 17.276], [5.679, 6.227, 15.998], [0.479, 3.995, 12.295], [9.028, 7.543, 13.684], [10.543, 4.868, 13.893], [6.289, 6.151, 18.683], [9.293, 4.55, 17.134], [1.487, 4.012, 14.814], [7.872, 6.882, 18.388], [7.188, 0.926, 18.06], [9.455, 4.207, 15.21], [0.554, 4.756, 17.192], [4.291, 6.37, 20.262], [9.932, 0.204, 17.133], [9.906, 8.632, 20.096], [6.359, 3.459, 22.171], [2.197, -0.053, 18.66], [4.247, 1.257, 20.313], [2.724, 2.776, 22.438], [8.532, 6.24, 16.687], [7.697, 3.565, 16.962], [9.591, 8.541, 15.284], [7.715, 0.077, 15.436], [3.148, -0.121, 20.178], [9.027, 5.73, 13.098], [10.13, -0.192, 19.68], [0.577, 6.505, 14.232], [3.921, 3.294, 15.738]]}, "notes_on_the_results": {"note": "This is one small cell. Its step scatters from cell to cell by 0.6 to 1.2 V, depending on the layer, so only the mean of many is a prediction. A state's shares are as the DFT code divides it among the atoms, and another division would give other shares. In 25 of the 108 cells in the mean, cutting 3 bonds or fewer would part the two films. The other 83 have a mean shift of −0.36 ± 0.10 V."}, "run_times": ["melt and quench of 2 cells with the learned potential PET-MAD, 64 runs (192 atoms): 2,823 to 6,207 s each on 4 vCPUs (AMD EPYC, Intel Xeon).", "r²SCAN relaxation, 128 runs (192 atoms): 179 to 1,510 s each on 16 vCPUs (AMD EPYC, Intel Xeon).", "HSE06 single point, 4 runs (192 atoms): 663 to 1,367 s each on 16 vCPUs (AMD EPYC, Intel Xeon)."]}